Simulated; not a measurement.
{"formula": "TiZn16", "space_group": "Cmcm", "property": "Bader charges", "method": {"name": "r²SCAN, with Bader's analysis of the density", "program": "our DFT code", "known_error": "In our tests on over 100 crystals, our DFT code's and VASP's mean charges of an element differed by 0.01 e in the median, and by about 0.3 e at most, in perchlorates, where our DFT code's match a calculation with all the electrons."}, "notes": ["Sites are numbered by element in the order of the structure's list, and are given only where an element's atoms differ by 0.05 e or more.", "A Bader charge is not an oxidation state: in a salt it's usually smaller, and in an alloy it also counts how the atoms share the space.", "Our own script averages the atoms' charges, and gives any maximum of the density on a bond between two like atoms of a non-metal or metalloid to those atoms.", "Electrons between the atoms, as in an electride, count as an atom's unless the density has a maximum there."], "caution": "The crystal's structure or ground state is in some doubt; see the notes after the results.", "values": {"mean_charges_e": {"Ti": 1.26, "Zn": -0.08}, "charges_of_unlike_sites_e": {"Zn1": -0.15, "Zn2": -0.1, "Zn3": -0.08, "Zn4": -0.06, "Zn5": -0.14, "Zn6": -0.09, "Zn7": -0.02}, "mean_basin_volumes_Å3": {"Ti": 11.2, "Zn": 14.7}}, "structure": {"cell": {"a": 7.54, "b": 11.251, "c": 11.583}, "sites": [["Ti", "4c", 0, 0.0466, 0.25], ["Zn", "4a", 0, 0, 0], ["Zn", "4c", 0, 0.2875, 0.25], ["Zn", "8f", 0, 0.1762, 0.64], ["Zn", "8f", 0, 0.381, 0.5328], ["Zn", "8g", 0.1662, 0.6445, 0.25], ["Zn", "16h", 0.1682, 0.186, 0.0695], ["Zn", "16h", 0.2025, 0.4471, 0.1356]], "relaxed_in": "r²SCAN", "starting_structure": "a measured one from the Crystallography Open Database"}, "ground_state": {"method": "r²SCAN", "program": "our DFT code", "energy_above_hull_meV_per_atom": 0, "magnetic_order": "none"}, "notes_on_the_results": {"notes": ["The remaining notes are on the crystal's structure and ground state.", "Its volume ends 5% smaller than in the measured structure from which it began, which is beyond the usual error."]}, "run_times": {"this_property": ["Our DFT code, r²SCAN single point with Bader charges (34 atoms, 180 k-points): 54 s on 16 vCPUs (AMD EPYC)."]}}